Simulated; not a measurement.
{"formula": "Rb3La2PuS6", "space_group": "C2/m", "property": "relaxed structure and formation energy", "method": {"name": "r²SCAN+rVV10", "program": "dft", "known_error": "On compounds of Pa to Cm in our tests, with or without rVV10, it missed over 50 measured formation enthalpies by 0.07 to 0.08 eV per atom and 147 volumes by 2.2% on average."}, "notes": ["A learned potential took the relaxation's first steps, and DFT finished it. No distortion of lower symmetry was looked for, except any that an order of spins or orbitals brings, so the crystal may be unstable against one.", "The values with spin–orbit coupling rest on a further run, with no atom moved and the spins started along c. All the others leave it out. With Pa to Cm we haven't tested the coupling's effect on the formation energy against measurement, and it can differ much between functionals and between programs.", "The hull is built from a list of measured and predicted phases of these elements, in the same method. Most of those were relaxed by a learned potential and then loosely by DFT, which in a few left the potential's cell as it was.", "In our tests the cohesive energies of Th to Cm missed by up to 1 eV per atom.", "The density takes Pu's mass number as 244.", "A label such as Rb1 counts that element's sites, in the structure's order.", "Our list of phases has no other structure of this formula, so none was compared.", "A partly filled 5f shell has several states in r²SCAN, and a calculation can end in one that is up to 0.1 eV per atom above the lowest, with another gap and another ranking of the magnetic orders.", "The moments on plutonium are the spins alone, without the orbital moment, which opposes the spin and is usually as large or larger. The real moments on plutonium, and their order, may be quite different, or they may vanish. With five 5f electrons plutonium's real moment is about 1 μB at most, and with six it is zero, so a larger spin here doesn't mean a larger real moment.", "Plutonium has no stable isotope, so this crystal is radioactive.", "With spin–orbit coupling a gap in r²SCAN+rVV10 is usually too narrow, so it needn't be nearer the real one than the gap without.", "r²SCAN+rVV10 can choose the wrong magnetic order, or give one to a crystal that really has none."], "caution": "Some of these results are doubtful; see the notes after them.", "structure": {"cell": {"a": 7.35, "b": 12.78, "c": 7.981, "beta": 107.96}, "sites": [["Rb", "2a", 0, 0, 0], ["Rb", "4g", 0, 0.3326, 0], ["La", "4h", 0, 0.1666, 0.5], ["Pu", "2d", 0, 0.5, 0.5], ["S", "4i", 0.2406, 0, 0.6993], ["S", "8j", 0.2289, 0.3367, 0.699]], "relaxed_in": "r²SCAN+rVV10", "before_relaxation": {"source": "a calculated one from the Alexandria database", "space_group": "C2/m", "cell": {"a": 7.41, "b": 12.835, "c": 8.054, "beta": 107.87}, "sites": [["Rb", "2a", 0, 0, 0], ["Rb", "4g", 0, 0.3327, 0], ["La", "4h", 0, 0.1666, 0.5], ["Pu", "2d", 0, 0.5, 0.5], ["S", "4i", 0.2401, 0, 0.6952], ["S", "8j", 0.2276, 0.3375, 0.6951]]}}, "values": {"formation_energy_eV_per_atom": -2.109, "energy_above_hull_meV_per_atom": 2, "cohesive_energy_eV_per_atom": 4.87, "band_gap_eV": 1.03, "gap_is_direct": true, "least_direct_gap_eV": 1.03, "density_g_per_cm3": 4.52, "volume_Å3_per_atom": 29.72, "magnetic_order": "ferromagnetic", "kind_of_order_is_decided_in_this_method": false, "net_moment_μB_per_formula_unit": 5.0, "formation_energy_with_spin_orbit_eV_per_atom": -2.103, "band_gap_with_spin_orbit_eV": 0.85, "dimensions_of_bonding": 3, "is_polar": false, "nearest_neighbours_Å": {"Pu–S": 2.83, "La–S": 2.9, "Rb–S": 3.33}, "neighbours": {"Rb1": "6 S (4 at 3.34 and 2 at 3.39 Å) [RbS₆ octahedron, angles 77 to 103°]", "Rb2": "6 S (2 at 3.33, 2 at 3.34 and 2 at 3.39 Å) [RbS₆ octahedron, angles 77 to 102°]", "La": "6 S (2 at 2.90 and 4 at 2.91 Å) [LaS₆ octahedron, angles 83 to 96°]", "Pu": "6 S (2 at 2.83 and 4 at 2.84 Å) [PuS₆ octahedron, angles 85 to 95°]", "S1": "1 Pu at 2.83 Å, 2 La at 2.91 Å and 3 Rb (2 at 3.34 and 1 at 3.39 Å)", "S2": "1 Pu at 2.84 Å, 2 La at 2.90 and 2.91 Å and 3 Rb (1 at 3.33, 1 at 3.34 and 1 at 3.39 Å)"}, "lowest_mixture_of_other_formulas": [{"formula": "RbLaS2", "space_group": "R-3m", "share_of_atoms": 0.667, "formation_energy_eV_per_atom": -2.191, "structure_is_from": "the Materials Project"}, {"formula": "RbPuS2", "space_group": "R-3m", "share_of_atoms": 0.333, "formation_energy_eV_per_atom": -1.953, "structure_is_by_analogy": true}], "energy_above_that_mixture_meV_per_atom": 2}, "notes_on_the_results": {"notes": ["Through its 6 S, La shares edges with 3 La and 3 Pu. Through its 6 S, Pu shares edges with 6 La. That count leaves out Rb.", "The formation energy is relative to bcc Rb, double hcp La, distorted δ-Pu (not its usual form, antiferromagnetic in r²SCAN+rVV10, unlike the real metal) and orthorhombic S₈.", "The magnetic order is undecided, since the lowest states are too close to rank with confidence. The spins lie 7.4 Å or more apart and hardly couple, so they would be paramagnetic at all but the lowest temperatures.", "The band gap is direct, at the zone-boundary point k = (0, 1, 0.5). Both edges of the gap belong to the majority spin. The valence bands are as high at the zone-boundary point k = (0, 1, 0), to within 0.01 eV. r²SCAN puts the filled 5f levels of plutonium too high and the empty ones too low, so the real gap may be much wider than r²SCAN's. Here k is in the reciprocal axes of the conventional cell."]}, "run_times": {"relaxation_and_ground_state": ["The learned potential PET-OMat, first guess at the structure, which DFT may not use (12 atoms): 10 s on 4 vCPUs (Intel Xeon).", "r²SCAN+rVV10 single point, 5 runs (12 atoms, spin-polarised): from 31 s (36 k-points, light settings) to 90 s (3×3×3 k-mesh) on 4 vCPUs (Intel Xeon), summing to 4.4 min.", "r²SCAN+rVV10 single point, 8 runs (spin-polarised): from 24 s (24 atoms, 18 k-points, light settings) to 90 s (24 atoms, 60 k-points) on 16 vCPUs (Intel Xeon), summing to 7.4 min.", "r²SCAN+rVV10 relaxation, 2 runs (spin-polarised): 1.9 min (12 atoms, 3×3×3 k-mesh, 5 steps) and 2.3 min (24 atoms, 32 k-points, 2 steps) on 16 vCPUs (Intel Xeon).", "r²SCAN+rVV10 single point with band energies, 3 runs (12 atoms, spin-polarised): from 37 s (3×3×3 k-mesh, bands at 15 k-points) to 65 s (120 k-points, bands at 69 k-points) on 16 vCPUs (Intel Xeon), summing to 2.8 min.", "r²SCAN+rVV10+SOC single point with band energies, 2 runs (12 atoms, 3×3×3 k-mesh): 3.7 min (bands at 15 k-points) and 4.5 min (with a search for the band edges over many further k-points) on 16 vCPUs.", "Together these used 6.3 vCPU-hours."]}}